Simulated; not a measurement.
{"formula": "Y2Zn5Si", "space_group": "Cmcm", "property": "optical response and colour of a metal", "method": {"name": "r²SCAN", "program": "dft", "known_error": "In our tests on 21 metals, its reflectance near 633 nm missed the measured one by 4 percentage points in the median, but by 19 to 28 in copper, TiN and AuAl₂, and in an earlier test by 38 in VN."}, "notes": ["The spectrum is that of independent particles, without local fields or spin–orbit coupling. The free electrons' damping isn't calculated, but taken as 0.1 eV. The transitions between bands are smeared by 0.1 eV, and their lifetimes, which would smooth peaks and dips, are left out.", "A reflectance is a flat surface's at normal incidence, and the colour is that of its mirror reflection in daylight. They and ε are means over polarisations. The film is free-standing and has that mean ε, and the sunlight is AM1.5G. The sphere is far smaller than the wavelength, and a value for a range is a mean over photon energy. The dip is the lowest clear local minimum from 390 to 750 nm, and its place is only rough.", "The lowest plasmon is taken as the first energy at which ε₁ rises through zero with an ε₂ under 2, or under 5 if that zero is sharp. The strongest peak of energy loss can lie far higher. Over 8 eV ε₁ often grazes zero, so the plasmon can be many eV wide, and another zero could have counted. Its energy hasn't been tested against measurement."], "values": {"unscreened_plasma_energy_of_free_electrons_eV": 3.39, "least_unscreened_plasma_energy_over_polarisations_eV": 2.26, "polarisation_of_plasmon_and_onset": "along a", "lowest_plasmon_eV": 13.86, "interband_onset_eV": null, "reflectance_percent": {"450 nm": 50, "550 nm": 50, "633 nm": 56, "650 nm": 56}, "permittivity_at_633_nm": {"ε1": -2.0, "ε2": 23}, "dip_in_reflectance": {"wavelength_nm": 500, "reflectance_percent": 48}, "interband_ε2": {"0.5 eV": 53, "0.75 eV": 42, "1 eV": 31, "1.25 eV": 32, "1.5 eV": 24, "2 eV": 22, "3 eV": 16, "5 eV": 8.6}, "plasmonic_quality_−ε1/ε2_at_633_nm": 0.09, "colour_CIELAB": {"L*": 77, "a*": 4, "b*": 2, "C*": 5}, "sunlight_absorbed_by_an_opaque_piece_percent": 43, "daylight_through_a_10_nm_film_percent": 26, "width_of_hyperbolic_range_eV": 0.0, "absorption_of_a_small_sphere_in_water_um2_per_um3": {"400 to 700 nm": 14, "700 to 1350 nm": 5.3}, "mean_interband_ε2_from_800_to_2500_nm": 36}, "structure": {"cell": {"a": 4.242, "b": 15.665, "c": 8.693}, "sites": [["Y", "4a", 0, 0, 0], ["Y", "4c", 0, 0.1999, 0.25], ["Zn", "4c", 0, 0.4008, 0.25], ["Zn", "8f", 0, 0.1872, 0.6068], ["Zn", "8f", 0, 0.3509, 0.5244], ["Si", "4c", 0, 0.5548, 0.25]], "relaxed_in": "r²SCAN", "starting_structure": "a calculated one from the Alexandria database"}, "ground_state": {"method": "r²SCAN", "program": "dft", "energy_above_hull_meV_per_atom": 0, "magnetic_order": "none"}, "notes_on_the_results": {"notes": ["The free electrons' plasma energy is 3.39 eV (4.5 along a, 2.3 along b and 3.0 along c). The plasmon is given for light polarised along a, where the crystal conducts best. That polarisation's ε₁ first rises through zero at 1.44 eV, but with an ε₂ of 19 that is too damped to count as a plasmon. The lowest zero that is sharp, or has little loss, is the plasmon at 13.86 eV.", "For light polarised along a, the ε₂ of the transitions between bands is already over 1 at 0.3 eV, the lowest energy that is looked at, so no onset is given. A clear window, in which it stays under 1 just above the plasmon, is looked for only where the plasmon lies under 5 eV.", "At 633 nm, by axis, ε is 0.86 + 16i along a, −3.7 + 35i along b and −3.2 + 18i along c. Depending on the polarisation, it reflects 49% along a, 64% along b and 56% along c, a contrast of 15 points.", "The absorption of a small sphere of it in water has no strong, clear peak between 0.5 and 5 eV, but rises to 62 μm² per μm³ by 5 eV. The sphere's plasmon needs ε₁ near −3.5 and a small ε₂.", "From 0.3 eV, the lowest energy that is looked at, to 1.71 eV, ε₁ is negative for one polarisation and positive for another, and that is the widest of several such stretches. But to count as hyperbolic it has to be larger in size than ε₂ in both, and no such range is 0.05 eV wide. Within that stretch it comes nearest at 0.48 eV, where ε is −57 + 46i along a, 28 + 58i along b and 11 + 82i along c."]}, "run_times": {"this_property": ["r²SCAN single point with independent-particle optics (16 atoms, 240 k-points, 60-point k-mesh for the optics, 193 bands, k·p interpolation between the k-points): 30 s on 16 vCPUs (AMD EPYC)."]}}